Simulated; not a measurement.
{"material": "P2₁/c HfO₂(10-1) on Fm-3m Ir(100)", "what": "A dielectric film's permittivity, and the inverse capacitance of its ideal interface, calculated in r²SCAN+rVV10", "check_against_measurements": "The interface capacitance from this method failed its check against measurements, so it is only an ideal, abrupt interface's and shouldn't be taken for a real device's. On six measured capacitors it did worse than guessing, being about 60 m²/F too low for two of amorphous Al₂O₃, for which sapphire stood in, and from 7 too low to 9 too high for the others. The permittivities were far better than guessing, but also missed the bars that were set beforehand: the static one through a few crystals with soft modes, and the electronic one narrowly.", "cell": {"method": "Both lattices are from r²SCAN+rVV10 in VASP, and the electrode is strained to fit the film. This is the pair's smallest fit, whose faces needn't be those that would grow. The learned potential PET-MAD, with D3's dispersion, relaxed 32 placings and chose the endings and how the two lie. r²SCAN+rVV10 in our DFT code then relaxed the stack to 0.01 eV/Å, within any symmetry that it nearly had, and with the electrode's last 3 Å held where that potential left it. The DFT runs have no spin. It wasn't searched for unstable modes, and nothing tests whether the two would react.", "film": {"bulk_lattice_lengths_A": [5.093, 5.17, 5.267], "atoms": 144, "thickness_between_outer_atoms_A": 23.7, "plane_at_the_interface_before_relaxing": "2 O"}, "electrode": {"bulk_lattice_lengths_A": [3.833, 3.833, 3.833], "atoms": 50, "thickness_between_outer_atoms_A": 7.9, "plane_at_the_interface_before_relaxing": "10 Ir", "strain_in_the_plane": "−1.1% and −4.6%"}, "shortest_distance_across": "2.00 Å, from the electrode's Ir to the film's O"}, "definitions": "The permittivity is along the film's normal. For a film of thickness t, 1/C per area is t/(ε ε₀) plus this one interface's inverse capacitance, and a capacitor's other interface adds its own. t counts from where the film would begin if all its atoms had the density of its middle, and each Å by which that plane is moved into the film adds 11.29/ε m²/F. A negative value only means that the film acts thinner than t. The added oxide thickness is the same quantity in Å of SiO₂. The electrode's imperfect screening is included. A small part of that, the Fermi level's rise within its bands, was worked out from its levels outside the program. Here t counts from 1.46 Å above the electrode's highest atom. Our DFT code's own output counts t from the input's dielectric_boundary, midway between the two sides, and lacks that small part, so it prints another value.", "with_relaxed_ions": {"method": "r²SCAN+rVV10, on 5×2 k-points with 0.15 eV of Gaussian smearing. A charged sheet over the film draws in 3×10¹² electrons per cm², and the values come from a straight line through the potential's change in the film. The ions relax in its field, at 0 K, with the film free along its normal and in shear but clamped in its plane. Constant forces cancel those that the first relaxation left.", "program": "Our DFT code (PAW, 500 eV)", "known_error": "The permittivity was a median of 4% from measurements at room temperature, on 39 crystals, but four of the five measured above 30 came out 18 to 110% too high. The inverse capacitance failed its check, and in trials on about 40 stacks a thicker film, a tighter relaxation or an electrode's finer k-mesh moved it by up to 0.8 m²/F, but for one that then fell into another structure.", "warnings": ["Some of these results are doubtful; see the notes after them."], "errors_from_the_lines_bend_and_any_leak_alone": {"permittivity": 0.2, "inverse_capacitance_m2_per_F": 0.1}, "static_permittivity": 16.2, "inverse_interface_capacitance_m2_per_F": 0.4, "added_oxide_thickness_A": 0.1, "notes_on_the_results": {"warnings": ["The gate stack's results may be inaccurate because the permittivity varies by 1.3% near the middle of the film. Use a thicker film of one material."]}}, "with_frozen_ions": {"method": "r²SCAN+rVV10, on 5×2 k-points with 0.15 eV of Gaussian smearing. A charged sheet over the film draws in 3×10¹² electrons per cm², and the values come from a straight line through the potential's change in the film. The ions are frozen.", "program": "Our DFT code (PAW, 500 eV)", "known_error": "The permittivity was 5% too high on average, against 36 measured crystals. This inverse capacitance wasn't compared with measurements. A k-mesh twice as fine moved it by up to 0.3 m²/F on ten electrodes. VASP repeated it within 0.5 on five of the six stacks that had a value in both codes.", "errors_from_the_lines_bend_and_any_leak_alone": {"permittivity": 0.003, "inverse_capacitance_m2_per_F": 0.02}, "electronic_permittivity": 4.43, "inverse_interface_capacitance_m2_per_F": 0.2, "added_oxide_thickness_A": 0.1}, "bulk_crystal": {"method": "The dielectric response of the film's bulk crystal in r²SCAN+rVV10, along the film's normal, at 0 K and in a fixed cell", "program": "our DFT code", "known_error": "Against measurements, the electronic value was 5% too high on average (41 crystals). The static one was a median of 5% off (43), but up to 60% too high where a mode is soft, and over three times too high in rutile.", "pressure_at_this_lattice_GPa": 0.5, "static_permittivity": 16.1, "electronic_permittivity": 4.43}, "structure": {"about": "As relaxed above. The first 144 atoms are the film's.", "cell_in_the_plane_A": [[5.17, 0.0], [0.0, 13.402]], "symbols": "O Hf O O Hf O O Hf O O Hf O O Hf O O Hf O O Hf O O Hf O O Hf O O Hf O O Hf O O Hf O O Hf O O Hf O O Hf O O Hf O O Hf O O Hf O O Hf O O Hf O O Hf O O Hf O O Hf O O Hf O O Hf O O Hf O O Hf O O Hf O O Hf O O Hf O O Hf O O Hf O O Hf O O Hf O O Hf O O Hf O O Hf O O Hf O O Hf O O Hf O O Hf O O Hf O O Hf O O Hf O O Hf O O Hf O O Hf O O Hf O Ir Ir Ir Ir Ir Ir Ir Ir Ir Ir Ir Ir Ir Ir Ir Ir Ir Ir Ir Ir Ir Ir Ir Ir Ir Ir Ir Ir Ir Ir Ir Ir Ir Ir Ir Ir Ir Ir Ir Ir Ir Ir Ir Ir Ir Ir Ir Ir Ir Ir", "positions_A": "5.04 2.37 39.00; 5.00 4.14 38.03; 3.95 6.10 38.13; 1.21 5.73 37.89; 0.07 0.87 37.69; 0.62 3.00 36.66; 3.25 3.88 37.08; 2.73 5.88 36.44; 3.80 1.15 36.24; 1.34 0.73 35.95; 2.38 2.67 35.69; 1.89 4.64 35.01; 4.43 5.66 35.14; 4.96 0.89 34.36; 3.93 2.87 34.22; 1.24 2.40 33.90; 0.22 4.40 33.86; 0.78 6.33 33.13; 3.37 0.69 33.10; 2.80 2.65 32.38; 3.85 4.62 32.27; 1.35 4.15 31.99; 2.38 6.11 31.86; 1.79 1.35 31.17; 4.37 2.43 31.10; 4.97 4.38 30.43; 3.93 6.35 30.30; 1.25 5.88 30.02; 0.22 1.15 29.88; 0.83 3.09 29.22; 3.41 4.17 29.12; 2.81 6.12 28.46; 3.85 1.39 28.32; 1.35 0.91 28.05; 2.38 2.89 27.91; 1.77 4.83 27.25; 4.36 5.91 27.14; 4.97 1.16 26.48; 3.93 3.13 26.34; 1.26 2.65 26.08; 0.22 4.63 25.94; 0.84 6.57 25.29; 3.42 0.96 25.16; 2.81 2.90 24.50; 3.85 4.87 24.37; 1.34 4.39 24.10; 2.38 6.37 23.97; 1.75 1.61 23.31; 4.34 2.69 23.17; 4.96 4.63 22.53; 3.93 6.61 22.40; 1.26 6.14 22.13; 0.22 1.41 21.97; 0.85 3.34 21.35; 3.45 4.43 21.18; 2.80 6.37 20.56; 3.85 1.65 20.38; 1.33 1.17 20.12; 2.37 3.15 19.99; 1.73 5.08 19.40; 4.31 6.22 19.21; 4.95 1.43 18.51; 3.92 3.34 18.41; 1.27 2.89 18.15; 0.19 4.89 18.00; 0.91 0.12 17.38; 3.48 1.28 17.01; 2.74 3.24 16.54; 3.81 5.08 16.59; 1.36 4.71 16.34; 2.44 6.53 16.19; 1.23 2.11 15.37; 5.05 9.08 39.00; 5.00 10.84 38.03; 3.95 12.80 38.13; 1.21 12.43 37.89; 0.07 7.57 37.69; 0.62 9.70 36.66; 3.25 10.58 37.08; 2.73 12.58 36.44; 3.80 7.85 36.24; 1.34 7.43 35.95; 2.38 9.37 35.69; 1.89 11.34 35.01; 4.43 12.36 35.14; 4.96 7.59 34.36; 3.93 9.57 34.22; 1.24 9.10 33.90; 0.22 11.10 33.86; 0.78 13.03 33.13; 3.37 7.39 33.10; 2.80 9.35 32.38; 3.85 11.32 32.27; 1.35 10.86 31.99; 2.38 12.81 31.86; 1.79 8.05 31.17; 4.37 9.13 31.10; 4.97 11.08 30.43; 3.93 13.05 30.30; 1.25 12.58 30.02; 0.22 7.85 29.88; 0.83 9.79 29.22; 3.41 10.88 29.12; 2.81 12.82 28.46; 3.85 8.09 28.32; 1.35 7.62 28.05; 2.38 9.59 27.92; 1.77 11.53 27.26; 4.36 12.62 27.14; 4.97 7.86 26.48; 3.93 9.84 26.35; 1.26 9.36 26.08; 0.23 11.33 25.94; 0.84 13.27 25.28; 3.42 7.66 25.16; 2.81 9.60 24.51; 3.85 11.58 24.37; 1.35 11.10 24.10; 2.38 13.08 23.96; 1.76 8.31 23.32; 4.34 9.41 23.19; 4.97 11.35 22.54; 3.92 13.32 22.38; 1.26 12.84 22.11; 0.22 8.11 22.00; 0.85 10.06 21.36; 3.45 11.16 21.19; 2.80 13.09 20.54; 3.84 8.36 20.45; 1.35 7.90 20.17; 2.39 9.86 20.05; 1.74 11.78 19.37; 4.29 12.91 19.13; 4.99 8.12 18.62; 3.98 10.09 18.49; 1.32 9.63 18.13; 0.22 11.61 17.98; 0.91 6.89 17.45; 3.56 7.99 17.18; 2.81 9.93 16.70; 3.78 11.76 16.59; 1.29 11.28 16.11; 2.44 13.20 16.10; 2.13 8.55 15.32; 3.61 6.08 6.00; 4.90 4.74 7.89; 3.60 6.09 9.84; 4.92 4.71 11.81; 3.61 6.08 13.66; 3.61 3.40 6.00; 4.90 2.06 7.89; 3.62 3.40 9.85; 4.92 2.07 11.81; 3.63 3.39 13.72; 3.61 0.72 6.00; 4.90 12.78 7.89; 3.62 0.71 9.90; 4.95 12.77 11.89; 3.64 0.73 13.71; 3.61 11.44 6.00; 4.90 10.10 7.89; 3.61 11.44 9.87; 4.90 10.09 11.88; 3.62 11.45 13.75; 3.61 8.76 6.00; 4.90 7.42 7.89; 3.61 8.78 9.88; 4.89 7.43 11.82; 3.62 8.77 13.83; 1.03 6.08 6.00; 2.32 4.74 7.89; 1.02 6.08 9.86; 2.33 4.72 11.84; 1.03 6.08 13.66; 1.03 3.40 6.00; 2.32 2.06 7.89; 1.04 3.39 9.84; 2.33 2.06 11.86; 1.04 3.44 13.79; 1.03 0.72 6.00; 2.32 12.78 7.89; 1.04 0.71 9.88; 2.34 12.78 11.89; 1.04 0.69 13.85; 1.03 11.44 6.00; 2.32 10.10 7.89; 1.03 11.44 9.89; 2.31 10.12 11.87; 1.04 11.45 13.90; 1.03 8.76 6.00; 2.32 7.42 7.89; 1.02 8.78 9.87; 2.31 7.42 11.82; 0.93 8.72 13.73"}, "run_times": ["structure search with the learned potential PET-MAD and D3 (194 atoms): 285 s on 16 vCPUs (Intel Xeon).", "r²SCAN+rVV10 relaxation of the stack in our DFT code (194 atoms): 802 s on 32 vCPUs (AMD EPYC).", "r²SCAN+rVV10 gating of the stack with frozen ions in our DFT code (194 atoms): 1,074 s on 32 vCPUs (AMD EPYC).", "r²SCAN+rVV10 gating of the stack with relaxed ions in our DFT code (194 atoms): 4,160 s on 60 vCPUs (Intel Xeon).", "r²SCAN+rVV10 dielectric response of the bulk crystal in our DFT code (12 atoms): 84 s on 16 vCPUs (AMD EPYC)."]}